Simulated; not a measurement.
{"formula": "CuIrS2", "space_group": "P2_1/m", "property": "band gap under pressure", "method": {"name": "r²SCAN, from cells of slightly less and more volume with the shape and atoms relaxed, at 0 K", "program": "dft", "known_error": "In our tests of r²SCAN on nine mostly stiff crystals without moments, the gap's dE/d ln V was on average 1.0 eV from the measured one and its dE/dP 7 meV per GPa, though a soft crystal's error per GPa can be many times that."}, "notes": ["The slopes leave out spin–orbit coupling, which can change them.", "The remaining notes are on the crystal's structure and ground state.", "r²SCAN puts Cu's and Ag's filled d levels too high, so such a compound's gap is typically 0.6 to 1.1 eV too narrow, and can close."], "caution": "Some of these results are doubtful; see the notes after them.", "values": {"gap_slope_with_pressure_meV_per_GPa": null, "gap_slope_with_log_volume_eV": null, "least_direct_gap_slope_with_log_volume_eV": null, "hydrostatic_bulk_modulus_GPa": null}, "structure": {"cell": {"a": 6.198, "b": 3.582, "c": 6.909, "beta": 107.37}, "sites": [["Cu", "2e", 0.1994, 0.25, 0.0029], ["Ir", "2e", 0.7494, 0.25, 0.4919], ["S", "2e", 0.1353, 0.25, 0.6799], ["S", "2e", 0.3504, 0.25, 0.3259]], "relaxed_in": "r²SCAN", "starting_structure": "a calculated one from the Alexandria database"}, "ground_state": {"method": "r²SCAN", "program": "dft", "energy_above_hull_meV_per_atom": 51, "band_gap_eV": 1.13, "band_gap_with_spin_orbit_eV": 1.14, "magnetic_order": "none"}, "notes_on_the_results": {"notes": ["Under pressure the structure rearranges, with atoms moving by up to 0.31 Å, so the numbers that follow may be far off, and don't count as results. With 2% less and more volume (steps of 0.02 in ln V), and the shape and atoms relaxed, the pressure changes by +2.27 and −1.74 GPa, which is a bulk modulus of 100 GPa. Each 1% of volume changes a by 0.41%, b by 0.40% and c by 0.20%, and the angles too. The r²SCAN gap changes by −26 meV when squeezed and by +68 meV when stretched. Those make no single slope. The squeezed side alone gives a dE/d ln V of 1.31 eV and the stretched side 3.39, and neither counts as a result. The least direct gap changes by −45 meV when squeezed and by +122 meV when stretched. Those make no single slope. The squeezed side alone gives a dE/d ln V of 2.26 eV and the stretched side 6.11, and neither counts as a result."]}, "run_times": {"this_property": ["r²SCAN relaxation in a fixed cell, 7 runs (8 atoms, 270 k-points): from 8 s (1 step) to 18 s (9 steps) on 16 vCPUs (AMD EPYC), summing to 97 s.", "r²SCAN single point with band energies, 3 runs (8 atoms, 72 k-points, bands at 82 k-points): 13 to 16 s each on 4 vCPUs (AMD EPYC), summing to 44 s.", "Together these used 29 vCPU-minutes."]}}